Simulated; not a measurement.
{"formula": "Cu6ZnO8", "space_group": "Fm-3m", "property": "plasma frequency and Fermi velocity", "method": {"name": "r²SCAN", "program": "The DFT code and BoltzTraP2 26.3.1", "known_error": "In our tests on 28 metals, its plasma frequencies missed the measured ones by 13% in the median and were mostly too high, most of all in the magnets Fe and FeSn, at 1.7 and 2.6 times the measured."}, "notes": ["BoltzTraP2 interpolated the bands from 195 irreducible k-points. The sums over the Fermi surface are at 300 K, without spin–orbit coupling, averaged over magnetic domains. The plasma frequency is Drude's, unscreened. All electrons are taken to have one mean free path λ, which isn't calculated. Correlations that make electrons heavier are left out.", "These are the figures of the magnetic order that is given, and can change much with that order.", "The remaining notes are on the crystal's structure and ground state.", "Without a U, r²SCAN can turn an insulating oxide or halide with moments into a metal.", "r²SCAN can give a metal moments that are too large, or that the real one lacks, and can choose the wrong order."], "caution": "The crystal's structure or ground state is in some doubt; see the notes after the results.", "values": {"plasma_frequency_eV": 1.57, "rms_fermi_velocity_1e5_m_per_s": 2.48, "resistivity_times_mean_free_path_1e-16_ohm_m2": 53.9, "spin_polarisation_of_current_percent": 85}, "structure": {"cell": {"a": 9.012}, "sites": [["Cu", "24d", 0, 0.25, 0.25], ["Zn", "4a", 0, 0, 0], ["O", "32f", 0.1417, 0.1417, 0.1417]], "relaxed_in": "r²SCAN", "starting_structure": "a calculated one, made by putting other elements into a structure from the Materials Project or the Crystallography Open Database and relaxing it with the learned potential PET-OMat"}, "ground_state": {"method": "r²SCAN", "program": "dft", "energy_above_hull_meV_per_atom": 46, "magnetic_order": "ferrimagnetic", "kind_of_order_is_decided_in_this_method": false}, "notes_on_the_results": {"notes": ["The mean plasma frequency is 1.51 eV for the majority spin and 0.43 eV for the minority spin, which add in squares. In these sums the two spins have 0.15 and 0.04 states per eV and atom, with root-mean-square velocities of 2.69 and 1.47 × 10⁵ m/s. With one relaxation time, the current's spin polarisation is 85%, in favour of the majority spin.", "The remaining notes are on the crystal's structure and ground state.", "The magnetic order is undecided, since the lowest states are too close to rank with confidence.", "In its magnetic order, a distortion strains the crystal by up to 0.7% and shifts atoms by up to 0.03 Å, which is averaged out in the structure that is given."]}, "run_times": {"this_property": ["r²SCAN single point with band energies, 3 runs (15 atoms, 8×8×8 k-mesh, spin-polarised): from 20 s (bands at 71 k-points) to 38 s (bands at 195 k-points) on 16 vCPUs (AMD EPYC), summing to 88 s.", "BoltzTraP2, band interpolation and Boltzmann transport, 2 runs (15 atoms, 8 bands): 3 s (71 irreducible k-points) and 4 s (195 irreducible k-points) on 4 vCPUs (AMD EPYC).", "Together these used 24 vCPU-minutes."]}}